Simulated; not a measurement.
{"property": "migration barrier of a dopant or an impurity", "host": "MgO", "host_structure": "rock-salt", "guest": "Hf", "defect": "interstitial Hf", "charge": 4, "unpaired_electrons": 0, "choice_of_charge": "A rough first look in r²SCAN tried the charges +4, +3 and +2. This one was taken as the lowest of those over part of the gap. It needn't be the stable one at a given Fermi level.", "definition": "The highest point of the lowest path that was found on which the guest can travel without end in at least one direction, counted from the defect's lowest form (a form is a relaxed local minimum), at a fixed charge and spin. As for diffusion in equilibrium, the path needn't pass through that form, though a guest that starts there has to get out of it first. The guest may take a host atom's site while that atom stays beside it (within 3.3 Å for the lowest form, unless the path has a lower one, and about 4.7 Å on the way, or 0.3 Å more in the larger cell). It leaves out the energy to form the defect, and any trapping at others.", "method": "Plane-wave PAW DFT in our DFT code, on the host's r²SCAN lattice, with the supercell fixed and all atoms free. Forms were relaxed from many starts and joined by climbing-image elastic bands, in r²SCAN at 420 eV, in 128 sites with one mean-value k-point. The search then went on from its low forms and hops in 250 sites with the Γ point. In all it took 93 relaxations and 69 bands in r²SCAN. r²SCAN's barrier is from single points on the deciding structures, at 520 eV with one mean-value k-point. HSE06's adds to each of those the change from r²SCAN to HSE06 in the 128-site cell, where both relaxed the forms and the bands. HSE06 had no search of its own. The barrier has no spin polarisation. Single points at 420 eV, with the searches' k-points, then tested the lowest form and the highest saddle against r²SCAN's triplet and, if that lay under 2.5 eV above, against a start with opposite spins. Warnings about magnetism can come from those. A charged cell has a uniform background, and no correction, which would nearly cancel in a barrier. There is no zero-point, thermal, spin–orbit or added dispersion term.", "known_errors": "Against measured barriers of interstitials, r²SCAN missed 13 in covalent semiconductors, mostly silicon, by 0.11 eV on average (at worst 0.75 too low); 5 of H, Li and He in TiO₂, SnO₂ and In₂O₃ by 0.42 eV on average (at worst 1.15 too low); and 10 loosely measured ones, most in nitrides, by 0.43 eV on average (at worst 1.15 too low). HSE06 did about as well. None was of a halogen or in HfO₂, ZrO₂ or Al₂O₃, and a measured barrier can include trapping or be along a harder direction. The search can miss a lower form or path. A second one, with other random starts and twice the effort, moved 3 of 97 barriers by over 0.1 eV. VASP, on the same structures, came within 0.02 eV of 18 r²SCAN barriers of closed-shell defects in hosts with a gap, on average, and 0.11 at worst.", "doubts": ["Some of these results are doubtful; see the notes after them."], "migration_barrier_eV": {"r2SCAN": 3.96, "HSE06": 3.92}, "r2SCAN_barrier_is_for_travel": "in all three dimensions", "directions": {"about": "These are r²SCAN's as relaxed, and those by extent count from form A. Directions and planes are in the conventional cell, and stand for their equivalents, which together may span more dimensions than one path does. All but the lowest had a lighter search, and so are upper bounds.", "r2SCAN_barriers_by_extent_of_travel_eV": {"in all three dimensions": 3.95}}, "path": {"about": "Structures and energies here are r²SCAN's as relaxed, before the final single points, and energies count from form A. A letter stands for all of a form's copies by symmetry, and a hop may be taken either way. Up to five of the lowest forms are listed, with those on the path. Other atoms than those named may lie well off their sites.", "forms": {"A": {"r2SCAN_energy_eV": 0.0, "is": "Hf on a site of Mg, with a displaced Mg atom 3.5 Å from it. Nearest to the guest are 6 O at 2.03 to 2.12 Å."}, "B": {"r2SCAN_energy_eV": 1.59, "is": "Hf 0.3 Å from a site of Mg, with a displaced Mg atom 2.5 Å from it. Nearest to the guest are 3 O at 1.96 Å and 3 O at 2.23 Å."}}, "hops": [{"hop": 1, "between": ["B", "A"], "largest_moves": "Mg by 3.4 Å, Hf by 2.7 Å and Mg by 2.0 Å", "r2SCAN_energies_along_it_eV": [1.59, 2.39, 3.67, 3.95, 3.74, 2.71, 1.6, 1.43, 0.53, 0.0], "is_the_highest": true}, {"hop": 2, "between": ["A", "A"], "largest_moves": "Mg by 1.3 Å and Mg by 1.3 Å", "r2SCAN_energies_along_it_eV": [0.0, 0.27, 0.5, 0.27, 0.0]}], "a_sequence_of_hops_that_repeats": [1, 2, 1], "at_the_highest_saddle": "Nearest to the guest are 6 O at 1.94 to 2.13 Å."}, "r2SCAN_as_relaxed_by_sites_in_the_supercell_eV": {"128": 2.78, "250": 3.95, "128, for the larger cell's form and saddle": 4.39}, "structures": {"about": "The cells are the host's r²SCAN ones. The atoms are those within 4.5 Å of the guest, in Å from it, as r²SCAN relaxed them. The saddle needn't lie beside the lowest form.", "space_group": "Fm-3m (225)", "conventional_cell_ang": [[4.204, 0.0, 0.0], [0.0, 4.204, 0.0], [0.0, 0.0, 4.204]], "supercell_ang": [[0.0, 10.511, 10.511], [10.511, 0.0, 10.511], [10.511, 10.511, 0.0]], "lowest_form": ["Hf 0.00 0.00 0.00", "O 0.02 0.02 -2.03", "O -2.05 0.02 0.05", "O 0.02 -2.05 0.05", "O 2.10 0.00 0.03", "O 0.00 2.10 0.03", "O -0.03 -0.03 2.11", "Mg -2.16 0.01 -2.14", "Mg 0.01 -2.16 -2.14", "Mg -2.16 -2.16 0.04", "Mg 0.02 2.20 -2.14", "Mg 2.20 0.02 -2.14", "Mg 2.20 2.19 0.01", "Mg -2.19 0.00 2.20", "Mg 0.00 -2.19 2.20", "Mg -2.21 2.19 -0.01", "Mg 2.19 -2.21 -0.01", "Mg -0.26 2.47 1.96", "Mg 2.47 -0.26 1.96", "Mg 1.05 1.05 3.17", "O -2.07 -2.07 -2.04", "O -2.07 2.10 -2.05", "O 2.10 -2.07 -2.05", "O 2.10 2.10 -2.04", "O -2.08 -2.08 2.14", "O 2.11 2.11 2.12", "O 2.12 -2.14 2.11", "O -2.14 2.12 2.11", "Mg 0.02 0.02 -4.22", "Mg -4.25 0.01 0.04", "Mg 0.01 -4.25 0.04", "Mg 0.02 4.35 -0.01", "Mg 4.35 0.02 -0.01"], "highest_saddle": ["Hf 0.00 0.00 0.00", "O 0.00 -1.37 1.37", "O 0.00 1.37 -1.37", "O 1.64 0.96 0.96", "O 1.64 -0.96 -0.96", "O -1.64 0.96 0.96", "O -1.64 -0.96 -0.96", "Mg 0.00 1.74 1.74", "Mg 0.00 -1.74 -1.74", "Mg 2.16 -1.22 1.22", "Mg -2.16 -1.22 1.22", "Mg 2.16 1.22 -1.22", "Mg -2.16 1.22 -1.22", "Mg 0.00 -1.13 3.33", "Mg 0.00 3.33 -1.13", "Mg 0.00 -3.33 1.13", "Mg 0.00 1.13 -3.33", "O 0.00 1.00 3.40", "O 0.00 3.40 1.00", "O 0.00 -3.40 -1.00", "O 0.00 -1.00 -3.40", "O 2.11 -1.07 3.21", "O 2.11 3.21 -1.07", "O 2.11 -3.21 1.07", "O 2.11 1.07 -3.21", "O -2.11 3.21 -1.07", "O -2.11 -1.07 3.21", "O -2.11 -3.21 1.07", "O -2.11 1.07 -3.21", "Mg 2.10 1.01 3.30", "Mg 2.10 3.30 1.01", "Mg -2.10 1.01 3.30", "Mg 2.10 -3.30 -1.01", "Mg -2.10 3.30 1.01", "Mg 2.10 -1.01 -3.30", "Mg -2.10 -3.30 -1.01", "Mg -2.10 -1.01 -3.30", "O 4.13 -1.03 1.03", "O 4.13 1.03 -1.03", "O -4.13 -1.03 1.03", "O -4.13 1.03 -1.03"]}, "notes_on_the_results": {"doubts": ["1 of the search's elastic bands or relaxations gave no result, which could hide a lower path.", "r²SCAN's barrier changed by +1.18 eV from the smaller supercell to the larger, so it may not be converged in the cell's size.", "In r²SCAN another form that isn't compact lies up to 0.4 eV below the one that the barrier counts from. It isn't the zero here, so the barrier may be too low by that much, or the defect may break up before it travels."]}, "warnings_in_any_run_including_those_set_aside": {"cutoff_below_recommended": "The cutoff of 420 eV is below the recommended 500 eV.", "changed_orbitals": "An atom's p, d or f electrons moved to other orbitals or atoms between two SCF runs.", "neb_end_point": "The last end point is at least 0.303 eV higher than another geometry on the same side of the energy maximum, so the barrier from this end point is underestimated.", "neb_electronic_states": "The barrier may be based on energies from two different electronic states.", "barrier_in_doubt": "The path is highest at an end point, so it has no barrier, to the accuracy of force_tolerance.", "lost_moment": "An atom or the cell lost its initial magnetic moment."}, "run_times": ["a first look at one charge, with several r²SCAN relaxations side by side, in our DFT code (129 atoms): 610 s on 16 vCPUs (AMD EPYC).", "a stretch of the search, which is many r²SCAN relaxations and elastic bands, in our DFT code, 3 runs (129 to 251 atoms): 4,303 to 6,804 s each on 16 vCPUs (AMD EPYC).", "r²SCAN single point, in our DFT code, 2 runs (129 atoms): 19 to 25 s each on 16 vCPUs (AMD EPYC).", "r²SCAN single point, at the higher cutoff and on the finer mesh, in our DFT code, 2 runs (251 atoms): 62 to 65 s each on 16 vCPUs (AMD EPYC).", "relaxations in r²SCAN and then in HSE06, in our DFT code (129 atoms): 113 s on 16 vCPUs (AMD EPYC).", "elastic bands in r²SCAN and then in HSE06, with their ends' relaxations, in our DFT code (129 atoms): 878 s on 16 vCPUs (AMD EPYC).", "HSE06 single point, in our DFT code (129 atoms): 79 s on 16 vCPUs (AMD EPYC).", "r²SCAN single points that test a closed shell against spin-polarised states, in our DFT code, 3 runs (129 to 251 atoms): 100 to 139 s each on 16 vCPUs (AMD EPYC)."]}